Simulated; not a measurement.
{"formula": "LaGaOS2", "space_group": "Pbcm", "property": "point defect", "of": {"defect": "O vacancy"}, "method": {"name": "HSE06 supercell at one k-point, with the atoms held where r²SCAN left them after a search in PBEsol, and corrected for its size", "program": "VASP 6.6.1, with our DFT code for the band gap and the permittivities, and pydefect 0.10.1 for the correction", "known_error": "Seven anion vacancies' levels were 0.5 eV from measured ones on average."}, "notes": ["Charges from +2 to −2 were calculated, in a supercell of 80 atoms whose images lie 11.6 Å apart. There, at one mean-value k-point, away from Γ, VASP relaxed twelve defect structures with PBEsol, and then, with r²SCAN, the best at each charge that the defect held. A relaxation stops, often at its first step in the second functional, once it is predicted to gain under 4 meV more in the first or 8 meV in the second, and that gain is counted. One that runs out of steps may have up to 50 meV left. The size correction (after Kumagai and Oba) uses a static permittivity of 16 to 33 by axis.", "The remaining notes are on the crystal's structure and ground state.", "A real form can lie above another if it is made at high pressure or temperature. DFT can also misrank two forms, as r²SCAN puts rutile above anatase, and hcp Co above bcc.", "The gap in r²SCAN is typically 20 to 30% too narrow, by our tests."], "caution": "Some of these results are doubtful; see the notes after them.", "values": {"host_band_gap_eV": 3.04, "stable_charges": [0, -2], "further_charges_may_be_stable": true, "transition_levels": [{"charges": "0/-2", "above_valence_band_eV": 2.81, "below_conduction_band_eV": 0.23}]}, "structure": {"cell": {"a": 5.791, "b": 11.51, "c": 5.574}, "sites": [["La", "4d", 0.1501, 0.1075, 0.25], ["Ga", "4d", 0.4815, 0.8351, 0.25], ["O", "4c", 0.3758, 0.25, 0], ["S", "4d", 0.0999, 0.8452, 0.25], ["S", "4d", 0.3427, 0.5096, 0.25]], "relaxed_in": "r²SCAN", "starting_structure": "a calculated one from the Materials Project"}, "ground_state": {"method": "r²SCAN", "program": "our DFT code", "energy_above_hull_meV_per_atom": 13, "magnetic_order": "none"}, "notes_on_the_results": {"notes": ["VASP then ran HSE06 on three of the defect's structures and on the perfect cell, with the atoms held. Those are the states that were stable in r²SCAN or might become so, and the hybrid hasn't tested any other charge. The valence-band top is the perfect cell's highest level, moved by r²SCAN's step from its k-point to the true top, and the gap of 3.0 eV is HSE06's by our DFT code.", "As the Fermi level rises through the gap, the defect's charge goes from 0 to −2. (0/−2) lies 2.81 eV above the valence-band top and 0.23 eV below the conduction-band bottom. It takes more than one electron at once, but there the charge −1 lies 0.09 eV higher, so near that a negative U isn't shown. No positive state was found to be stable in the gap.", "Counting from the valence-band top, the study from r²SCAN's energies, in the same gap, has (0/−2) at 2.71 eV.", "At a charge of 0, its 2 nearest Ga (at first 1.89 Å away) move about 0.35 Å inwards. At a charge of −2, its 2 nearest Ga (at first 1.89 Å away) move about 0.3 Å inwards.", "Much of the conduction-band bottom lies on La, whose 4f levels r²SCAN misplaces, so the defect's levels are less sure than usual. That near the conduction-band bottom, and at so high a charge, (0/−2) may not lie in the gap at all, given the error of the correction for the cell's size.", "The study in r²SCAN has these doubts, which the hybrid hasn't tested. With the Fermi level at the valence-band top, S on O's site and a distant vacancy of S together cost 1.8 eV less, so there this vacancy may turn into such a pair.", "HSE06 often makes so wide a gap too narrow, by a few tenths of an eV or, in the widest, by over 2 eV, so levels may lie further from one edge or both than is given, and one just inside the true gap may be missed.", "The remaining notes are on the crystal's structure and ground state.", "The crystal lies 13 meV per atom above another structure of this formula, one built by analogy with a form of LaGaOSe₂, in space group Pca2_1."]}, "run_times": {"this_property": ["Our DFT code, r²SCAN single point (20 atoms, 24 k-points): 19 s on 4 vCPUs (Intel Xeon).", "Our DFT code, HSE06 single point with band energies (20 atoms, 24 k-points, bands at 3 k-points): 2.1 min on 16 vCPUs (AMD EPYC).", "Our DFT code, r²SCAN single point with band energies (20 atoms, 64 k-points, bands at 4 k-points): 35 s on 4 vCPUs (Intel Xeon).", "Our DFT code, r²SCAN DFPT Γ-point phonons, permittivity and Born charges with their ground state (20 atoms, 48 k-points, further k-points of its own for the field's response): 75 s on 16 vCPUs (AMD EPYC).", "pydefect, finite-size charge corrections, 13 runs: 2 to 5 s each on 4 vCPUs (AMD EPYC), summing to 34 s.", "Its runs, timed or not, include those on the perfect crystal, and the semilocal search for the defect's structures."]}}